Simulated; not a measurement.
{"formula": "Cs3YAc2O6", "space_group": "C2/m", "property": "electric field gradients and quadrupole couplings", "method": {"name": "r²SCAN", "program": "dft", "known_error": "In our tests on 74 crystals, 83 quadrupole couplings of various elements lay typically 10% from the measured ones, and within 25% four times in five, though small ones can be far off."}, "notes": ["The gradients are for atoms at rest. Vzz is the tensor's principal value of largest size. A coupling is the size of eQVzz/h, for the isotope's tabulated quadrupole moment Q (Stone, IAEA, INDC(NDS)-0833, 2021). A site's number counts its element's sites in the structure's order.", "We haven't compared a gradient at Ac with measurement, so the known error doesn't cover it.", "The values leave out spin–orbit coupling.", "The remaining notes are on the crystal's structure and ground state.", "The gap in r²SCAN is typically 20 to 30% too narrow, by our tests.", "With spin–orbit coupling a gap in r²SCAN is usually too narrow, so it needn't be nearer the real one than the gap without."], "values": {"sites": {"Cs1": {"Vzz_1e21_V_per_m2": -20.8, "asymmetry": 0.06, "isotope": "133Cs", "quadrupole_coupling_size_MHz": 1.73, "highest_NQR_line_MHz": 0.37}, "Cs2": {"Vzz_1e21_V_per_m2": -19.8, "asymmetry": 0.06, "isotope": "133Cs", "quadrupole_coupling_size_MHz": 1.64, "highest_NQR_line_MHz": 0.352}, "Y": {"Vzz_1e21_V_per_m2": 6.9, "asymmetry": 0.06}, "Ac": {"Vzz_1e21_V_per_m2": 52.4, "asymmetry": 0.02}, "O1": {"Vzz_1e21_V_per_m2": 1.09, "asymmetry": 0.61, "Vzz_axis": "at 20° to its shortest bond (to Y)", "isotope": "17O", "quadrupole_coupling_size_MHz": 0.676, "highest_NQR_line_MHz": 0.191}, "O2": {"Vzz_1e21_V_per_m2": 1.13, "asymmetry": 0.6, "Vzz_axis": "at 23° to its shortest bond (to Y)", "isotope": "17O", "quadrupole_coupling_size_MHz": 0.699, "highest_NQR_line_MHz": 0.198}}}, "structure": {"cell": {"a": 6.534, "b": 11.312, "c": 7.246, "beta": 107.39}, "sites": [["Cs", "2a", 0, 0, 0], ["Cs", "4g", 0, 0.3362, 0], ["Y", "2d", 0, 0.5, 0.5], ["Ac", "4h", 0, 0.1669, 0.5], ["O", "4i", 0.2467, 0, 0.6725], ["O", "8j", 0.2121, 0.3448, 0.6707]], "relaxed_in": "r²SCAN", "starting_structure": "a calculated one from the Alexandria database"}, "ground_state": {"method": "r²SCAN", "program": "dft", "energy_above_hull_meV_per_atom": 15, "magnetic_order": "none"}, "notes_on_the_results": {"notes": ["By Löwdin's projections, O1's p orbital along the axis of Vzz holds 1.63 electrons, and the two across it 1.64 each on average; O2's p orbital along the axis of Vzz holds 1.63 electrons, and the two across it 1.65 each on average. These counts move charge from anions to cations, so they compare only between sites with like neighbours, and to about 0.03 electron. In our tests an imbalance of under 0.2 electron followed the gradient poorly."]}, "run_times": {"this_property": ["r²SCAN single point with electric field gradients (12 atoms, 180 k-points): 47 s on 4 vCPUs (Intel Xeon).", "r²SCAN single point (12 atoms, 180 k-points): 61 s on 4 vCPUs (Intel Xeon).", "Together these used 7.2 vCPU-minutes."]}}